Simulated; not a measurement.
{"material": "amorphous SiO₂/largely crystalline HfO₂ with an oxide layer of 50% Dy and 50% La, at 3.6×10¹⁴ cations/cm²", "family": "thinner and thicker dipole layers between amorphous silica and largely crystalline hafnia", "design": {"dopant": "La", "codopant": "Dy", "share": 50, "cations": 4}, "added_cations_1e14_per_cm2": {"Dy": 1.81, "La": 1.81}, "method": "Learned potentials made this structure. NEP89 quenched the two films, and PET-MAD relaxed them, and then, with every mass set to 25 u, melted the middle of the stack at 5000 K, held it at 3200 K for 4.5 ps, cooled it to 1400 K in 9 ps and then to 100 K, and relaxed it. r²SCAN in our DFT code at 500 eV (PAW, Γ point, dipole correction) then relaxed it for up to 12 steps, towards 0.12 eV/Å. Atoms tagged 0 stayed where the potentials put them, and those tagged 2 moved as one body. The undoped stacks' and crystalline oxides' values were calculated beforehand in our DFT code, with the same PAW files. A threshold shift is the vacuum step of a blank, which is the same stack with a layer of HfO₂, less this stack's. The learned potential is poor for open 4f shells, so it melted Y in place of Dy, and only the DFT relaxation tells the two apart. There Dy is trivalent, with its 4f electrons held in the core, so their levels are left out of the gap. The blank's layer has as many cations as this one. What HSE06 adds to the blank is taken from a blank with eight. No cell was tested for whether bonds still join the silica to the hafnia.", "check_against_measurements": "At this dose the method failed its check. With La, Al and Y, mean shifts from the blank were 0.165 V off, where predicting no shift gives 0.166, though the three came out in the measured order. From the stack with no layer, which wasn't the check's zero, they were 0.05 V off. The measured values were interpolated or scaled from other doses, and the other elements and quantities are unchecked at this one. Measured with Dy alone, in other stacks: about −0.25 V from a 1 nm cap, of which an unknown share reached the interface (Van Elshocht et al., Journal of Vacuum Science and Technology B 27, 209, 2009). Measured with La alone, in other stacks: −55 mV for each 10¹⁴/cm² (Suarez-Segovia et al., IEEE Electron Device Letters), and −0.35 V from a cap of unknown dose (Sato et al., VLSI Symposium 2008).", "limits": "There is no silicon channel, gate metal or fixed charge, and the layer was put at the interface by hand. The potentials have no explicit long-range electrostatics. PET-MAD's energies favour large dipoles more than r²SCAN's do, so it probably exaggerates differences between layers. The slab's free faces can set its gap. The melt's height is fixed by an assumed volume for each oxide, which the added thickness mostly repeats.", "note": "This is one small glass. Its step scatters from glass to glass by 0.6 to 1.2 V, depending on the layer, so only the mean of many is a prediction. A state's shares are as our DFT code divides it among the atoms, and another division would give other shares.", "caution": "Some of these results are doubtful; see the notes after them.", "zero_of_the_shifts": "The blank only adds HfO₂ to HfO₂, which should shift nothing, yet its vacuum step lies 0.21 ± 0.05 V from that of the stack with no layer, for an unknown cause. So the zero of these shifts is unsure by about that much, and those from the blank were mostly more negative than the measured ones.", "threshold_shift_of_all_cells_V": {"mean": -0.312, "standard_error": 0.072, "cells": 128, "mean_from_the_stack_with_no_layer": -0.099}, "r2SCAN": {"vacuum_step_hafnia_less_silica_eV": -0.353, "slab_gap_eV": 3.475, "highest_filled_state_shares": {"O": 0.95, "Si": 0.0, "Hf": 0.05, "La": 0.0, "Dy": 0.0}, "lowest_empty_state_shares": {"O": 0.54, "Si": 0.46, "Hf": 0.0, "La": 0.0, "Dy": 0.0}, "threshold_shift_V": -1.49, "largest_force_left_eV_per_angstrom": 0.377, "dopants": {"Dy": {"effective_coordination_number": 4.89, "oxygen_bond_angstrom": 2.269, "share_of_its_oxygens_on_Si": 0.75, "share_of_its_oxygens_on_Hf": 0.42}, "La": {"effective_coordination_number": 4.38, "oxygen_bond_angstrom": 2.364, "share_of_its_oxygens_on_Si": 0.45, "share_of_its_oxygens_on_Hf": 0.64}}, "Si_O_Si_bridges": 40, "oxygens_on_one_Si": 16, "O_O_bonds": 0}, "structure_from_the_learned_potentials": {"cell_angstrom": [10.5, 10.5, 28.0], "elements": "O Si O Si O O O Si Si Si Si O O O O O O O Si O O O O O O O O Si Si O O O Si Si Si Si O O O O O Si O Si Si O O Si O O O Si Si Si O O Si O O O O O O O O O O Si Si O O Si O O O Hf Hf O O O O Hf Hf O O Hf O O O Hf Hf O Hf O O O O O O Hf Hf Hf O Hf Hf O O O O O O O O O Hf Hf Hf O O O O Hf Hf O O O Hf O O Hf O Hf Hf O Hf O O O O Hf O O O O O La Dy O O O O La Dy O", "tags": "0001110010001000011100110010001011000011000011100001111111001111101111101221112211222212211111211122221112111111111222212222221111212121221222221111111111", "positions_angstrom": [[5.39, 8.342, 5.801], [2.246, 3.444, 5.885], [2.34, 6.485, 7.869], [4.292, 9.604, 11.332], [9.109, 5.321, 10.623], [5.401, 0.106, 11.962], [1.194, 2.421, 5.168], [0.856, 8.887, 6.384], [7.798, 4.57, 10.053], [4.861, 2.137, 6.5], [2.404, 6.354, 6.24], [0.125, 1.775, 7.493], [9.873, 9.433, 10.228], [1.341, 10.381, 5.946], [5.27, 7.155, 8.117], [6.27, 3.005, 6.512], [5.158, 4.375, 8.36], [2.428, 2.361, 12.399], [2.145, 3.078, 11.036], [7.679, 9.507, 12.797], [3.773, 2.955, 5.593], [7.704, 4.504, 8.396], [0.161, 6.076, 14.522], [4.338, 2.621, 14.39], [3.962, 6.274, 5.872], [1.108, 8.76, 7.981], [2.369, 7.78, 10.222], [6.443, 4.4, 7.364], [5.823, 9.786, 6.415], [7.312, 9.922, 5.826], [4.262, 4.881, 12.143], [1.628, 7.661, 5.645], [5.828, 5.18, 12.213], [8.012, 3.059, 12.388], [0.986, 2.712, 8.473], [5.941, 8.342, 8.972], [6.418, 5.698, 6.372], [5.719, 9.681, 8.044], [5.114, 8.558, 10.356], [5.932, 2.521, 16.921], [4.353, 1.982, 8.051], [0.433, 1.247, 5.989], [5.031, 0.62, 5.942], [8.786, 10.09, 6.379], [10.189, 7.075, 13.307], [7.577, 0.192, 10.432], [3.607, 8.669, 12.604], [1.553, 7.498, 8.883], [9.752, 8.802, 6.116], [9.444, 0.815, 5.527], [1.853, 4.984, 5.55], [2.738, 2.516, 14.066], [0.126, 5.187, 10.128], [7.029, 0.187, 11.971], [3.021, 10.364, 10.79], [6.715, 3.964, 12.957], [3.808, 8.395, 14.287], [3.526, 3.498, 10.227], [0.121, 3.906, 9.12], [8.699, 10.322, 7.994], [7.541, 8.304, 9.255], [7.944, 3.101, 10.748], [6.473, 5.249, 10.676], [0.316, 6.53, 9.282], [1.543, 2.067, 9.862], [2.088, 3.343, 7.484], [1.38, 4.568, 11.117], [8.478, 9.674, 9.499], [4.11, 3.324, 8.826], [8.657, 6.914, 12.999], [9.374, 3.344, 13.135], [5.295, 6.881, 6.515], [2.798, 9.138, 15.339], [7.757, 0.563, 22.828], [7.429, 9.313, 21.015], [4.903, 5.92, 18.666], [7.066, 0.592, 17.406], [9.152, 7.245, 18.341], [10.198, 0.568, 22.777], [4.9, 9.319, 20.819], [3.792, 7.547, 18.224], [7.138, 7.931, 13.862], [1.066, 4.063, 21.304], [2.506, 4.062, 22.83], [4.947, 7.568, 22.777], [8.903, 5.813, 22.404], [5.989, 9.3, 17.198], [7.757, 4.063, 22.832], [2.18, 2.313, 21.016], [10.288, 2.38, 18.554], [7.421, 7.785, 17.463], [6.511, 5.873, 17.305], [6.288, 2.443, 14.847], [8.463, 9.708, 17.943], [2.507, 0.562, 22.83], [0.68, 1.941, 16.825], [0.294, 8.489, 13.957], [2.956, 6.965, 14.308], [7.429, 2.314, 21.017], [3.651, 5.812, 22.405], [3.652, 9.312, 22.404], [6.316, 4.064, 21.305], [0.892, 3.984, 19.206], [0.15, 5.826, 18.553], [10.25, 9.125, 18.674], [2.179, 9.313, 21.015], [2.239, 1.085, 14.665], [6.177, 7.683, 19.233], [5.326, 8.57, 14.603], [3.359, 0.23, 17.792], [8.345, 2.095, 18.116], [6.184, 4.093, 19.184], [3.654, 4.559, 18.159], [6.994, 0.739, 15.416], [7.41, 3.98, 17.479], [1.066, 0.563, 21.304], [8.903, 2.314, 22.405], [10.198, 4.068, 22.774], [10.152, 2.32, 20.82], [0.976, 7.607, 19.255], [7.758, 7.563, 22.829], [1.067, 7.563, 21.302], [8.902, 9.313, 22.404], [2.507, 7.562, 22.828], [10.151, 9.322, 20.818], [10.15, 5.822, 20.818], [4.652, 9.25, 18.655], [0.719, 9.162, 16.845], [0.579, 0.52, 19.106], [1.888, 0.296, 16.445], [2.179, 5.812, 21.015], [1.329, 7.551, 15.552], [6.316, 7.563, 21.304], [5.9, 0.571, 19.117], [6.316, 0.562, 21.303], [9.424, 4.392, 17.582], [7.429, 5.812, 21.018], [10.198, 7.568, 22.775], [5.979, 6.574, 12.958], [3.652, 2.312, 22.406], [4.902, 2.319, 20.821], [4.947, 4.067, 22.777], [4.948, 0.565, 22.776], [4.9, 5.822, 20.82], [7.35, 1.597, 12.783], [1.08, 9.485, 11.628], [2.802, 6.411, 12.106], [1.135, 6.164, 16.922], [7.978, 7.765, 15.614], [7.77, 3.669, 15.505], [1.771, 3.693, 14.536], [4.191, 2.504, 18.591], [10.232, 3.983, 15.096], [0.652, 6.941, 12.007]]}, "structure_after_r2SCAN": {"cell_angstrom": [10.5, 10.5, 28.0], "elements": "O Si O Si O O O Si Si Si Si O O O O O O O Si O O O O O O O O Si Si O O O Si Si Si Si O O O O O Si O Si Si O O Si O O O Si Si Si O O Si O O O O O O O O O O Si Si O O Si O O O Hf Hf O O O O Hf Hf O O Hf O O O Hf Hf O Hf O O O O O O Hf Hf Hf O Hf Hf O O O O O O O O O Hf Hf Hf O O O O Hf Hf O O O Hf O O Hf O Hf Hf O Hf O O O O Hf O O O O O La Dy O O O O La Dy O", "tags": "0001110010001000011100110010001011000011000011100001111111001111101111101221112211222212211111211122221112111111111222212222221111212121221222221111111111", "positions_angstrom": [[5.39, 8.342, 5.801], [2.246, 3.444, 5.885], [2.34, 6.485, 7.869], [4.317, 9.58, 11.292], [9.097, 5.251, 10.563], [5.423, 0.051, 11.962], [1.194, 2.421, 5.168], [0.856, 8.887, 6.384], [7.794, 4.565, 10.015], [4.861, 2.137, 6.5], [2.404, 6.354, 6.24], [0.125, 1.775, 7.493], [9.888, 9.474, 10.231], [1.341, 10.381, 5.946], [5.27, 7.155, 8.117], [6.27, 3.005, 6.512], [5.158, 4.375, 8.36], [2.234, 2.141, 12.325], [2.284, 2.941, 10.954], [7.736, 9.552, 12.777], [3.773, 2.955, 5.593], [7.704, 4.504, 8.396], [-0.041, 6.047, 14.304], [4.208, 2.536, 14.175], [3.962, 6.274, 5.872], [1.108, 8.76, 7.981], [2.269, 7.843, 10.272], [6.443, 4.4, 7.364], [5.823, 9.786, 6.415], [7.312, 9.922, 5.826], [4.217, 4.951, 11.952], [1.628, 7.661, 5.645], [5.781, 5.202, 12.099], [7.938, 3.075, 12.301], [0.986, 2.712, 8.473], [5.941, 8.342, 8.972], [6.418, 5.698, 6.372], [5.719, 9.681, 8.044], [5.115, 8.498, 10.36], [5.789, 2.468, 16.698], [4.353, 1.982, 8.051], [0.433, 1.247, 5.989], [5.031, 0.62, 5.942], [8.786, 10.09, 6.379], [10.119, 6.867, 12.921], [7.563, 0.204, 10.39], [3.517, 8.732, 12.53], [1.553, 7.498, 8.883], [9.752, 8.802, 6.116], [9.444, 0.815, 5.527], [1.853, 4.984, 5.55], [2.603, 2.427, 13.957], [0.19, 5.234, 10.238], [7.042, 0.184, 11.932], [3.16, 10.416, 10.626], [6.609, 3.947, 12.841], [3.747, 8.378, 14.19], [3.857, 3.035, 10.429], [0.121, 3.906, 9.12], [8.699, 10.322, 7.994], [7.541, 8.313, 9.26], [7.832, 3.073, 10.672], [6.472, 5.289, 10.604], [0.329, 6.498, 9.217], [1.62, 1.981, 9.784], [2.088, 3.343, 7.484], [1.713, 4.455, 10.855], [8.488, 9.671, 9.49], [4.332, 3.217, 8.99], [8.582, 7.006, 12.665], [9.319, 3.353, 13.016], [5.295, 6.881, 6.515], [2.679, 9.079, 15.21], [7.615, 0.502, 22.569], [7.287, 9.252, 20.755], [4.762, 5.861, 18.407], [6.934, 0.525, 17.194], [9.009, 7.177, 18.157], [10.056, 0.507, 22.518], [4.758, 9.259, 20.559], [3.655, 7.492, 17.997], [7.108, 7.926, 13.716], [0.924, 4.002, 21.044], [2.364, 4.001, 22.57], [4.805, 7.507, 22.517], [8.76, 5.753, 22.144], [5.862, 9.234, 16.971], [7.615, 4.002, 22.573], [2.037, 2.252, 20.756], [10.132, 2.342, 18.317], [7.29, 7.72, 17.249], [6.387, 5.819, 17.062], [6.166, 2.372, 14.649], [8.327, 9.637, 17.698], [2.365, 0.501, 22.57], [0.515, 1.94, 16.582], [0.53, 8.22, 13.304], [2.957, 6.906, 14.199], [7.287, 2.254, 20.757], [3.509, 5.752, 22.145], [3.51, 9.251, 22.144], [6.174, 4.004, 21.045], [0.766, 3.928, 18.95], [0.033, 5.772, 18.315], [10.097, 9.041, 18.423], [2.037, 9.252, 20.756], [2.094, 1.015, 14.577], [6.043, 7.617, 18.983], [5.276, 8.584, 14.449], [3.192, 0.165, 17.618], [8.197, 2.042, 17.898], [6.028, 4.042, 18.934], [3.513, 4.511, 17.886], [6.87, 0.671, 15.217], [7.266, 3.922, 17.251], [0.924, 0.503, 21.045], [8.761, 2.253, 22.146], [10.056, 4.008, 22.514], [10.01, 2.26, 20.56], [0.86, 7.55, 18.982], [7.615, 7.502, 22.57], [0.925, 7.503, 21.042], [8.76, 9.252, 22.145], [2.364, 7.501, 22.568], [10.009, 9.262, 20.558], [10.008, 5.761, 20.559], [4.514, 9.19, 18.417], [0.5, 9.054, 16.528], [0.457, 0.442, 18.771], [1.682, 0.213, 16.328], [2.037, 5.751, 20.756], [1.216, 7.456, 15.281], [6.174, 7.503, 21.044], [5.751, 0.512, 18.875], [6.174, 0.502, 21.044], [9.282, 4.333, 17.373], [7.287, 5.752, 20.758], [10.056, 7.508, 22.515], [5.93, 6.548, 12.913], [3.51, 2.252, 22.146], [4.759, 2.258, 20.562], [4.805, 4.007, 22.517], [4.806, 0.504, 22.516], [4.758, 5.761, 20.56], [7.311, 1.61, 12.721], [1.169, 9.894, 11.503], [2.725, 6.409, 12.009], [0.972, 6.065, 16.633], [7.963, 7.642, 15.426], [7.658, 3.59, 15.303], [1.702, 3.669, 14.382], [4.038, 2.451, 18.347], [10.159, 3.936, 14.99], [0.495, 6.17, 11.724]]}, "notes_on_the_results": {"known_limit": "Where our DFT code holds a lanthanide's 4f shell in the core, it uses pslibrary's PAW files with an added f projector. That projector was set by agreement with VASP, so a repeat in VASP isn't wholly independent. "}, "run_times": ["melt and quench of 2 cells with the learned potential PET-MAD, 64 runs (154 atoms): 1,974 to 5,751 s each on 4 vCPUs (AMD EPYC, Intel Xeon).", "r²SCAN relaxation in our DFT code, 128 runs (154 atoms): 101 to 719 s each on 16 vCPUs (AMD EPYC, Intel Xeon).", "HSE06 single point in our DFT code, 4 runs (154 atoms): 476 to 935 s each on 16 vCPUs (AMD EPYC, Intel Xeon)."]}